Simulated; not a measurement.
{"formula": "NaLiHSiB3O8", "space_group": "P2_1/c", "property": "the elastic constants, and the bulk, shear and Young's moduli, in HSE06", "method": {"name": "small strains in HSE06, starting from the crystal as relaxed in HSE06", "program": "dft", "run_in": "HSE06", "as_run": ["The DFT code strained the relaxed crystal in HSE06. Its stresses are corrected for a coarse k-mesh by runs of r²SCAN."], "in_general": "The crystal is relaxed in HSE06, with D3 dispersion if its ground state is in HSE06+D3 or has layers, chains or molecules, and strained slightly along each independent direction, in its magnetic order. Each cell's atoms are relaxed on a coarse k-mesh, and r²SCAN's change of stress on a fine one corrects for that, except in magnetic, correlated or nearly gapless insulators. The moduli are Hill's means at 0 K. The DFT code relaxes the crystal and each strained cell's atoms, and gives the stresses. Our own scripts combine them and fit the constants."}, "notes": ["The DFT code strained the relaxed crystal in HSE06. Its stresses are corrected for a coarse k-mesh by runs of r²SCAN."], "structure": {"cell": {"a": 6.779, "b": 13.852, "c": 7.729, "beta": 124.39}, "sites": [["Na", "4e", 0.0226, 0.0077, 0.2441], ["Li", "4e", 0.4616, 0.2017, 0.1222], ["H", "4e", 0.3113, 0.614, 0.0639], ["Si", "4e", 0.0404, 0.7475, 0.7091], ["B", "4e", 0.2357, 0.1526, 0.6836], ["B", "4e", 0.316, 0.651, 0.5844], ["B", "4e", 0.4652, 0.0063, 0.7195], ["O", "4e", 0.0345, 0.1547, 0.7087], ["O", "4e", 0.1243, 0.6591, 0.362], ["O", "4e", 0.1876, 0.2215, 0.5193], ["O", "4e", 0.2508, 0.0525, 0.6212], ["O", "4e", 0.2694, 0.7149, 0.7092], ["O", "4e", 0.3182, 0.5477, 0.6439], ["O", "4e", 0.4565, 0.1757, 0.8787], ["O", "4e", 0.4671, 0.5909, 0.1763]], "relaxed_in": "HSE06", "starting_structure": "a measured one from the Crystallography Open Database"}, "values": {"bulk_modulus_in_HSE06_in_GPa": 56, "shear_modulus_in_HSE06_in_GPa": 37, "Young's_modulus_in_HSE06_in_GPa": 92}, "notes_on_the_results": {"notes": ["Elastic constants in GPa (atoms relaxed under strains of about 1%, x along a and y in the plane of a and b): C₁₁ = 124, C₁₂ = 25.7, C₁₃ = 9.6, C₂₂ = 107, C₂₃ = 38.9, C₃₃ = 128, C₄₄ = 32.1, C₅₅ = 45.1, C₆₆ = 29.0, C₁₅ = 4.5, C₂₅ = 3.4, C₃₅ = 14.5, C₄₆ = 11.2.", "A polycrystal, by Hill's mean: bulk modulus 55.8 GPa, shear modulus 37.5 GPa, Young's modulus 91.8 GPa, Poisson's ratio 0.23.", "Held at HSE06's lattice and not its own, and with its atoms relaxed, r²SCAN gives a bulk modulus of 53.9 GPa and a shear modulus of 36.8 GPa."]}, "run_times": {"this_calculation": ["r²SCAN relaxation in a fixed cell for the elastic constants, 9 runs (60 atoms, 40 k-points): from 35 s to 2.2 min (both of those: 7 steps) on 16 vCPUs, summing to 14 min.", "HSE06 relaxation in a fixed cell for the elastic constants, 8 runs (60 atoms, 6 k-points): from 27 s (5 steps) to 64 s (4 steps) on 16 vCPUs, summing to 5.0 min.", "r²SCAN single point for the elastic constants, 8 runs (60 atoms, 6 k-points): 13 to 15 s each on 4 vCPUs (AMD EPYC), summing to 1.9 min.", "r²SCAN single point for the elastic constants, 8 runs (60 atoms, 40 k-points): 10 to 41 s each on 16 vCPUs, summing to 2.8 min.", "Together these used 6.1 vCPU-hours."]}}